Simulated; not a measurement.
{"property": "migration barrier, by several methods", "host": "Al2O3", "host_structure": "corundum", "defect": "interstitial Si", "charge": 4, "unpaired_electrons": 0, "definition": "The highest point of the lowest path that was found on which the guest can travel without end in at least one direction, counted from the defect's lowest form (a form is a relaxed local minimum), at a fixed charge and spin. As for diffusion in equilibrium, the path needn't pass through that form, though a guest that starts there has to get out of it first. The guest may take a host atom's site while that atom stays beside it (within 3.3 Å for the lowest form, unless the path has a lower one, and about 4.7 Å on the way, or 0.3 Å more in the larger cell). It leaves out the energy to form the defect, and any trapping at others. That path is r²SCAN's, for travel in all three dimensions. A rough first look in r²SCAN tried the charges +4, +2 and 0. This one was taken as the lowest of those over part of the gap. It needn't be the stable one at a given Fermi level.", "in_every_method": "The structures are r²SCAN's, in fixed supercells on the host's r²SCAN lattice, and the other methods' values are at those. A method shares the doubts of those that it builds on. There is no zero-point, thermal or spin–orbit term, and the two functionals have no added dispersion term. The values are for supercells with no spin polarisation, and a state with opposite moments on two parts of the defect can be lower. A charged cell has a uniform background, and no correction, which would nearly cancel in a barrier.", "check_against_measurements": "The only measured barriers of interstitials in oxides were of H, Li and He in TiO₂, SnO₂ and In₂O₃. The methods agreed far better with each other than with those. The search can miss a lower form or path, which no later method would mend, and a measured barrier can include trapping or be along a harder direction.", "methods": [{"method": "r²SCAN", "program": "dft", "how": "Plane-wave PAW DFT, on the host's r²SCAN lattice, with the supercell fixed and all atoms free. Forms were relaxed from many starts and joined by climbing-image elastic bands, in r²SCAN at 420 eV, in 80 sites with one mean-value k-point. The search then went on from its low forms and hops in 270 sites with the Γ point. In all it took 190 relaxations and 169 bands in r²SCAN. r²SCAN's barrier is from single points on the deciding structures, at 520 eV with one mean-value k-point. Those runs were made earlier, and aren't among the times below.", "known_error": "It missed 5 measured barriers in oxides by 0.42 eV on average (at worst 1.16 too low).", "doubts": ["Some of these results are doubtful; see the notes after them."], "barrier_eV": 3.23, "notes_on_the_results": {"doubts": ["r²SCAN's barrier changed by +0.51 eV from the smaller supercell to the larger, so it may not be converged in the cell's size."]}}, {"method": "HSE06", "program": "dft", "how": "r²SCAN's value, plus the change from r²SCAN to HSE06 in self-consistent single points, in 80 sites at 520 eV with one mean-value k-point.", "known_error": "It missed 5 measured barriers in oxides by 0.44 eV on average (at worst 1.17 too low).", "doubts": ["Some of these results are doubtful; see the notes after them."], "barrier_eV": 3.21, "notes_on_the_results": {"doubts": ["r²SCAN's value in the smaller cell, where this and the later corrections are taken, differs from the larger cell's by 0.51 eV."]}}, {"method": "RPA+ on r²SCAN's orbitals", "program": "dft", "how": "r²SCAN's value, plus the change from r²SCAN to exact exchange with random-phase correlation and a local short-range correction, evaluated once on r²SCAN's orbitals. That is for the whole cell of 80 sites at 500 eV, without the cores' correlation, at the one k-point (½, ½, 0).", "known_error": "It missed 5 measured barriers in oxides by 0.47 eV on average (at worst 1.16 too low). Another k-point moved its change by up to 0.24 eV in a test with a small gap, and by 0.03 or less in four others.", "barrier_eV": 3.36, "each_run_with_its_scf": ["6.1 minutes on 32 vCPUs, with 13 GiB", "5.4 minutes on 32 vCPUs, with 13 GiB"]}, {"method": "RPA+ on HSE06's orbitals", "program": "dft", "how": "HSE06's value, plus the change from HSE06 to exact exchange with random-phase correlation and a local short-range correction, evaluated once on HSE06's orbitals. That is for the whole cell of 80 sites at 500 eV, without the cores' correlation, at the one k-point (½, ½, 0).", "known_error": "It missed 5 measured barriers in oxides by 0.47 eV on average (at worst 1.16 too low). Other k-points moved its change by up to 0.05 eV in five hops in Si and Ge.", "barrier_eV": 3.35, "each_run_with_its_scf": ["6.2 minutes on 32 vCPUs, with 19 GiB", "7.0 minutes on 32 vCPUs, with 19 GiB"]}, {"method": "CCSD(T) embedded in RPA+", "program": "dft", "how": "The value in RPA+ on HSE06's orbitals, plus the change when coupled cluster with singles, doubles and perturbative triples replaces it for a region around the defect, in the same cell and at the same k-point. It keeps about 8 to 11 virtual natural orbitals for each occupied one, with an MP2 correction for more. The rest of the crystal stays in RPA+.", "known_error": "It missed 5 measured barriers in oxides by 0.46 eV on average (at worst 1.13 too low). A larger region or more virtual orbitals moved it by up to 0.03 eV in five simple closed-shell hops.", "why_null": "It wasn't run, since a region of whole shells, with all the nearest neighbours of the atoms that change, would have over about 48 occupied orbitals, the limit that was set for these machines' memory.", "barrier_eV": null}], "structures": {"about": "r²SCAN's places in the smaller cell, in Å, of the atoms near the change, at the minimum and then at the saddle, where like atoms are paired by nearness. The saddle needn't lie beside the minimum, so the arrows needn't show a single hop, and an atom's periodic image may be nearer to the guest than the place that is shown.", "unit_cell_ang": [[4.759, 0.0, 0.0], [-2.379, 4.121, 0.0], [0.0, 0.0, 12.995]], "supercell_ang": [[4.759, 8.242, 0.0], [-4.759, 8.242, 0.0], [0.0, -5.495, 8.663]], "atoms": ["Si 0.00 0.00 0.00 → -0.89 -0.06 0.16", "Al 0.01 0.01 -3.47 → 0.17 -0.02 -2.22", "Al -2.41 -1.39 0.20 → -2.48 -1.48 -1.45", "O -0.77 -1.30 -0.62 → -0.79 -1.36 -0.75", "O -1.50 -0.05 1.47 → -1.50 0.03 1.62", "O -0.73 1.33 -0.62 → -0.79 1.30 -0.68", "O 1.52 -0.02 -0.62 → 1.37 -0.02 -0.78", "O 0.95 1.40 -2.88 → 0.95 1.41 -2.86", "O -3.09 -2.87 -0.60 → -3.16 -2.90 -0.66", "O 0.75 -1.50 -2.88 → 0.73 -1.56 -2.90", "O -1.67 0.12 -2.88 → -1.62 -0.01 -2.78", "O -3.27 0.01 -0.64 → -3.04 0.01 -0.60", "O -4.01 -1.47 -2.75 → -3.88 -1.42 -2.71", "O -3.80 -1.35 1.53 → -3.90 -1.35 1.64", "O -1.47 -2.74 -2.86 → -1.61 -2.65 -2.72", "O -1.64 -2.64 1.58 → -1.58 -2.63 1.64", "O 0.82 -1.28 1.47 → 0.85 -1.31 1.54", "O -0.68 1.40 -4.91 → -0.70 1.49 -4.94", "O -0.85 -1.29 -4.91 → -0.90 -1.41 -5.06", "O 1.56 -0.10 -4.92 → 1.67 -0.12 -4.97", "O 0.72 1.36 1.49 → 0.75 1.47 1.58", "Al -2.42 -1.37 -3.62 → -2.32 -1.35 -3.92", "Al 0.01 0.01 2.49 → 0.12 0.04 2.51", "Al 0.01 0.01 -6.04 → 0.02 0.04 -5.85", "Al -2.43 -1.43 2.86 → -2.45 -1.45 2.73", "Al 2.34 1.36 -1.52 → 2.37 1.37 -1.47", "Al -4.75 -2.74 -1.32 → -4.87 -2.81 -1.25", "Al -2.36 -4.11 0.66 → -2.34 -3.95 0.71", "Al -4.76 0.01 0.67 → -4.69 -0.07 0.71", "Al -2.34 -4.12 -1.96 → -2.41 -4.22 -1.93", "Al 2.42 -1.38 0.20 → 2.29 -1.29 0.18", "Al 0.01 2.79 0.20 → 0.06 2.76 0.26", "Al 0.03 2.80 -3.63 → 0.02 2.75 -3.67", "Al 2.42 -1.41 -3.63 → 2.41 -1.40 -3.66", "Al -2.34 1.35 -1.52 → -2.45 1.48 -1.59", "Al -4.76 0.03 -1.96 → -4.85 0.05 -2.00", "Al -2.43 1.38 -4.15 → -2.38 1.42 -4.20", "Al 0.04 -2.79 -4.15 → 0.10 -2.76 -4.25", "Al 2.42 1.43 -4.15 → 2.39 1.40 -4.15", "Al 0.01 -2.70 -1.52 → 0.07 -2.85 -1.54", "O 3.12 0.10 -2.85 → 3.10 0.09 -2.86", "O -5.47 -1.24 -0.60 → -5.45 -1.22 -0.63", "Al -2.43 1.39 2.31 → -2.46 1.48 2.38", "O -0.92 -4.09 -0.68 → -0.94 -4.10 -0.67", "O -1.46 2.76 1.58 → -1.43 2.74 1.56", "O -1.63 2.66 -2.86 → -1.65 2.64 -2.84", "O -4.02 -4.01 -2.75 → -4.06 -4.05 -2.74"]}, "run_times": ["r²SCAN single point, in the DFT code, 2 runs (81 atoms): 7 to 8 s each on 16 vCPUs (AMD EPYC).", "HSE06 single point, in the DFT code, 2 runs (81 atoms): 22 to 23 s each on 16 vCPUs (AMD EPYC).", "RPA+ single point on r²SCAN's orbitals, in the DFT code, 2 runs (81 atoms): 326 to 366 s each on 32 vCPUs (AMD EPYC).", "RPA+ single point on HSE06's orbitals, in the DFT code, 2 runs (81 atoms): 374 to 419 s each on 32 vCPUs (AMD EPYC)."]}